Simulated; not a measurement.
{"formula": "Sr2CaSnSe4", "space_group": "P2/m", "property": "infrared spectrum", "method": {"name": "r²SCAN+rVV10, from the harmonic vibrations at Γ and the Born charges, with the response to a field in r²SCAN", "program": "dft", "known_error": "In our tests of r²SCAN on 200 measured infrared and Raman lines of 41 crystals, half of the frequencies were within 1.6% and nine in ten within 7%, soft ones worst, but no intensity was compared with a measurement."}, "notes": ["By symmetry, the optical modes are 4Ag + 2Bg, seen in Raman spectra alone; and 5Au + 10Bu, seen in infrared spectra alone.", "Only a few kinds of bond are examined in naming a mode's motion, so it may also stretch others.", "The lines are at their harmonic, transverse frequencies. Stability away from Γ wasn't calculated. Intensities are areas, averaged over directions and for a mole of the formula as it's written. A relative one has the largest as 100, and is null where symmetry forbids the line. Brackets give the direction of the field that is absorbed. Only the main shares of the kinetic energy are given.", "The values leave out spin–orbit coupling.", "The remaining notes are on the crystal's structure and ground state.", "The gap in r²SCAN+rVV10 is typically 20 to 30% too narrow, by our tests."], "values": {"infrared_active_lines": 15, "strongest_line_cm-1": 131, "its_intensity_km_per_mol": 380, "total_intensity_km_per_mol": 2281, "highest_polar_longitudinal_frequency_cm-1": 227, "lines": [{"frequency_cm-1": 48, "symmetry": "Au (∥ b)", "relative_intensity": 53, "raman_active": false, "kinetic_energy": "Sn 79%"}, {"frequency_cm-1": 62, "symmetry": "Bu (⊥ b)", "relative_intensity": 6, "raman_active": false, "kinetic_energy": "Se 43%, Sr 36%, Sn 19%"}, {"frequency_cm-1": 66, "symmetry": "Au (∥ b)", "relative_intensity": 3, "raman_active": false, "kinetic_energy": "Se 57%, Sr 36%"}, {"frequency_cm-1": 76, "symmetry": "Bu (⊥ b)", "relative_intensity": 37, "raman_active": false, "kinetic_energy": "Sn 61%, Se 20%"}, {"frequency_cm-1": 92, "symmetry": "Bu (⊥ b)", "relative_intensity": 25, "raman_active": false, "kinetic_energy": "Sr 39%, Sn 36%, Se 20%"}, {"frequency_cm-1": 104, "symmetry": "Bu (⊥ b)", "relative_intensity": 10, "raman_active": false, "kinetic_energy": "Se 54%, Sn 18%, Sr 16%"}, {"frequency_cm-1": 115, "symmetry": "Bg", "relative_intensity": null, "raman_active": true, "kinetic_energy": "Se 100%"}, {"frequency_cm-1": 115, "symmetry": "Ag", "relative_intensity": null, "raman_active": true, "kinetic_energy": "Se 100%"}, {"frequency_cm-1": 119, "symmetry": "Au (∥ b)", "relative_intensity": 11, "raman_active": false, "kinetic_energy": "Sr 60%, Ca 24%, Se 16%", "motion": "stretches Sr–Se"}, {"frequency_cm-1": 125, "symmetry": "Bg", "relative_intensity": null, "raman_active": true, "kinetic_energy": "Se 100%"}, {"frequency_cm-1": 126, "symmetry": "Ag", "relative_intensity": null, "raman_active": true, "kinetic_energy": "Se 100%"}, {"frequency_cm-1": 131, "symmetry": "Bu (⊥ b)", "relative_intensity": 100, "raman_active": false, "kinetic_energy": "Sr 51%, Se 44%", "motion": "stretches Sr–Se"}, {"frequency_cm-1": 135, "symmetry": "Au (∥ b)", "relative_intensity": 68, "raman_active": false, "kinetic_energy": "Sr 62%, Se 37%", "motion": "stretches Sr–Se"}, {"frequency_cm-1": 136, "symmetry": "Bu (⊥ b)", "relative_intensity": 61, "raman_active": false, "kinetic_energy": "Sr 55%, Se 43%", "motion": "stretches Sr–Se"}, {"frequency_cm-1": 149, "symmetry": "Bu (⊥ b)", "relative_intensity": 73, "raman_active": false, "kinetic_energy": "Sr 52%, Se 39%", "motion": "stretches Sr–Se"}, {"frequency_cm-1": 150, "symmetry": "Ag", "relative_intensity": null, "raman_active": true, "kinetic_energy": "Se 100%"}, {"frequency_cm-1": 152, "symmetry": "Ag", "relative_intensity": null, "raman_active": true, "kinetic_energy": "Se 100%"}, {"frequency_cm-1": 157, "symmetry": "Bu (⊥ b)", "relative_intensity": 21, "raman_active": false, "kinetic_energy": "Sr 56%, Se 31%", "motion": "stretches Sr–Se"}, {"frequency_cm-1": 164, "symmetry": "Au (∥ b)", "relative_intensity": 78, "raman_active": false, "kinetic_energy": "Ca 64%, Se 30%", "motion": "stretches Ca–Se"}, {"frequency_cm-1": 188, "symmetry": "Bu (⊥ b)", "relative_intensity": 34, "raman_active": false, "kinetic_energy": "Ca 69%, Sr 15%", "motion": "stretches Ca–Se"}, {"frequency_cm-1": 204, "symmetry": "Bu (⊥ b)", "relative_intensity": 20, "raman_active": false, "kinetic_energy": "Ca 74%, Sr 17%", "motion": "stretches Ca–Se"}]}, "structure": {"cell": {"a": 7.47, "b": 4.32, "c": 7.512, "beta": 109.41}, "sites": [["Sr", "1a", 0, 0, 0], ["Sr", "1f", 0, 0.5, 0.5], ["Ca", "1e", 0.5, 0.5, 0], ["Sn", "1g", 0.5, 0, 0.5], ["Se", "2m", 0.2611, 0, 0.7567], ["Se", "2n", 0.2586, 0.5, 0.2489]], "relaxed_in": "r²SCAN+rVV10", "starting_structure": "a calculated one from the Alexandria database"}, "ground_state": {"method": "r²SCAN+rVV10", "program": "dft", "energy_above_hull_meV_per_atom": 43, "magnetic_order": "none"}, "notes_on_the_results": {"notes": ["The Born charges, as means over directions and each element's atoms, are 2.47 for Sr, 2.23 for Ca, 3.72 for Sn and −2.72 for Se. A line's dipole needn't follow from the mean Born charges, since their principal values run from 1.77 to 3.01 for Sr, from 1.64 to 2.77 for Ca, from 2.98 to 4.45 for Sn and from −3.36 to −2.19 for Se."]}, "run_times": {"this_property": ["r²SCAN+rVV10 finite-difference Γ-point phonons with their ground state (8 atoms, 80 k-points): 42 s on 16 vCPUs (AMD EPYC).", "r²SCAN DFPT permittivity and Born charges with their ground state (8 atoms, 80 k-points, further k-points of its own for the field's response): 47 s on 16 vCPUs (AMD EPYC).", "Together these used 24 vCPU-minutes."]}}